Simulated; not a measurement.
{"formula": "La2CoN3", "space_group": "Immm", "property": "orbital make-up of the electronic states", "method": {"name": "r²SCAN, with Löwdin's projections of the states", "program": "our DFT code", "known_error": "In our tests on 61 crystals, our DFT code and VASP agreed within 0.05 eV on a centre and 1 point on a share nine times in ten, but another choice of orbitals often changes a share by 10 to 60% of itself, and typically moves a centre by 0.1 eV, or by 0.3 for an early metal's d and 0.7 for a metal's p."}, "notes": ["Our DFT code projects the states on free atoms' orbitals, made orthogonal by Löwdin's method, and our own script averages over energy, so counts and shares are approximate.", "A shell's centre is the mean energy of the middle 80% of its filled states, over all its element's atoms, and its marks are the means around their 10% and 90% points. Its count includes its share of the bonds, so a formally empty shell has one too.", "What a shell has below the lowest energy that is counted, as in the 2s bands of N, O and F, is left out, so its count can be short.", "Energies are from the Fermi level, and states are counted down to −12 eV. A shell may have gaps between its marks, so its centre is a mean and needn't be a level. Weight in a distant band can pull a mark far out, and the centre too.", "Densities of states are of both spins, and are converged to about 5%, except beside narrow peaks and in dips. Those at the Fermi level are averaged over about 0.1 eV, so beside a steep edge they take in its tail.", "The rest of the states lies in shells that aren't named, such as most elements' outer s, or in no orbital, as between the atoms. Most metals' empty p shells aren't projected on, so their neighbours' counts and shares take in part of that weight.", "The d shell of La is wide enough to take in part of the neighbours' states, so its weight in the filled states and at the Fermi level can be too high.", "The f shell of La is empty in the free atom, so its count is mixed in from other states, and its weight in the filled states and at the Fermi level depends much on the projection.", "The remaining notes are on the crystal's structure and ground state.", "r²SCAN can give a metal moments that are too large, or that the real one lacks, and can choose the wrong order."], "values": {"filled_shells": {"La 5d": {"electrons_per_atom": 1.4, "centre_eV": -2.56, "lower_mark_eV": -4.5, "upper_mark_eV": -1.0}, "La 4f": {"electrons_per_atom": 0.2, "centre_eV": -1.8, "lower_mark_eV": -4.1, "upper_mark_eV": -0.7}, "Co 3d": {"electrons_per_atom": 7.2, "centre_eV": -3.04, "lower_mark_eV": -4.9, "upper_mark_eV": -0.9}, "N 2p": {"electrons_per_atom": 4.0, "centre_eV": -2.61, "lower_mark_eV": -4.8, "upper_mark_eV": -0.9}}, "states_at_the_fermi_level_per_eV_per_atom": 0.25, "mean_states_per_eV_per_atom_in_ranges_from_the_fermi_level": {"−1.5 to 0 eV": 0.63, "−0.3 to 0 eV": 0.27, "0 to 0.3 eV": 0.25, "0 to 1.5 eV": 0.34}, "shares_at_the_fermi_level_percent": {"Co 3d": 49, "N 2p": 32, "La 5d": 11, "La 4f": 4, "the rest": 5}, "states_at_the_fermi_level_per_eV_per_atom_of_its_element": {"La 5d": 0.078, "La 4f": 0.027, "Co 3d": 0.73, "N 2p": 0.16}}, "structure": {"cell": {"a": 3.68, "b": 3.819, "c": 12.615}, "sites": [["La", "4i", 0, 0, 0.3543], ["Co", "2a", 0, 0, 0], ["N", "2d", 0.5, 0, 0.5], ["N", "4i", 0, 0, 0.155]], "relaxed_in": "r²SCAN", "starting_structure": "a calculated one from the Open Quantum Materials Database"}, "ground_state": {"method": "r²SCAN", "program": "our DFT code", "energy_above_hull_meV_per_atom": 0, "magnetic_order": "ferromagnetic"}, "notes_on_the_results": {"notes": ["Within 1.5 eV of the Fermi level the density of states, per eV and atom and averaged over about 0.1 eV, is highest (1.14) at −0.90 eV. Within 1.5 eV of the Fermi level it is lowest (0.15) at −0.40 eV."]}, "run_times": {"this_property": ["Our DFT code, r²SCAN single point with density of states (6 atoms, 10×10×10 k-mesh, 19×19×19 k-mesh for the density of states, spin-polarised): 43 s on 16 vCPUs (AMD EPYC)."]}}